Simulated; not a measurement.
{"formula": "Ca2RhGa7", "space_group": "P-4m2", "property": "orbital make-up of the electronic states", "method": {"name": "r²SCAN, with Löwdin's projections of the states", "program": "our DFT code", "known_error": "In our tests on 61 crystals, our DFT code and VASP agreed within 0.05 eV on a centre and 1 point on a share nine times in ten, but another choice of orbitals often changes a share by 10 to 60% of itself, and typically moves a centre by 0.1 eV, or by 0.3 for an early metal's d and 0.7 for a metal's p."}, "notes": ["Our DFT code projects the states on free atoms' orbitals, made orthogonal by Löwdin's method, and our own script averages over energy, so counts and shares are approximate.", "A shell's centre is the mean energy of the middle 80% of its filled states, over all its element's atoms, and its marks are the means around their 10% and 90% points. Its count includes its share of the bonds, so a formally empty shell has one too.", "Energies are from the Fermi level, and states are counted down to −12 eV, or −17 for Ga 4s and Ga 4p. A shell may have gaps between its marks, so its centre is a mean and needn't be a level. Weight in a distant band can pull a mark far out, and the centre too.", "Densities of states are of both spins, and are converged to about 5%, except beside narrow peaks and in dips. Those at the Fermi level are averaged over about 0.1 eV, so beside a steep edge they take in its tail.", "The rest of the states lies in shells that aren't named, such as most elements' outer s, or in no orbital, as between the atoms. Most metals' empty p shells aren't projected on, so their neighbours' counts and shares take in part of that weight.", "The empty d shell of Ca is projected on for the shares, and not for the counts.", "The d shell of Ca is wide enough to take in part of the neighbours' states, so its weight at the Fermi level can be too high."], "structure": {"cell": {"a": 4.155, "c": 10.969}, "sites": [["Ca", "2g", 0, 0.5, 0.2419], ["Rh", "1a", 0, 0, 0], ["Ga", "1b", 0.5, 0.5, 0], ["Ga", "1c", 0.5, 0.5, 0.5], ["Ga", "1d", 0, 0, 0.5], ["Ga", "2g", 0, 0.5, 0.6414], ["Ga", "2g", 0, 0.5, 0.8688]], "relaxed_in": "r²SCAN", "starting_structure": "a calculated one from the Alexandria database"}, "values": {"filled_shells": {"Rh 4d": {"electrons_per_atom": 8.5, "centre_eV": -2.19, "lower_mark_eV": -3.9, "upper_mark_eV": -0.7}, "Ga 4s": {"electrons_per_atom": 1.1, "centre_eV": -6.89, "lower_mark_eV": -10.1, "upper_mark_eV": -2.3}, "Ga 4p": {"electrons_per_atom": 2.3, "centre_eV": -3.49, "lower_mark_eV": -8.2, "upper_mark_eV": -0.7}}, "states_at_the_fermi_level_per_eV_per_atom": 0.36, "mean_states_per_eV_per_atom_in_ranges_from_the_fermi_level": {"−1.5 to 0 eV": 0.43, "−0.3 to 0 eV": 0.4, "0 to 0.3 eV": 0.34, "0 to 1.5 eV": 0.3}, "shares_at_the_fermi_level_percent": {"Ga 4p": 50, "Rh 4d": 21, "Ca 3d": 15, "Ga 4s": 9, "the rest": 4}, "states_at_the_fermi_level_per_eV_per_atom_of_its_element": {"Ca 3d": 0.27, "Rh 4d": 0.77, "Ga 4s": 0.047, "Ga 4p": 0.26}}, "ground_state": {"method": "r²SCAN", "program": "our DFT code", "energy_above_hull_meV_per_atom": 72, "magnetic_order": "none"}, "notes_on_the_results": {"notes": ["Within 1.5 eV of the Fermi level the density of states, per eV and atom and averaged over about 0.1 eV, is highest (0.60) at −0.55 eV. Within 1.5 eV of the Fermi level it is lowest (0.21) at +0.45 eV."]}, "run_times": {"this_property": ["Our DFT code, r²SCAN single point with density of states, 2 runs (10 atoms, 324 k-points, 1,536-point k-mesh for the density of states): 27 to 34 s each on 16 vCPUs (AMD EPYC).", "Of these, the runs added for the analysis of the shells (methods run: r²SCAN) used 9.1 vCPU-minutes.", "Of these, the runs added for the analysis of the Fermi level (methods run: r²SCAN) used 7.2 vCPU-minutes.", "A calculation may also rest on runs that weren't added for it."]}}